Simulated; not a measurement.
{"formula": "Ca3AuN", "space_group": "Pm-3m", "property": "surface energy and work function", "of": {"face": "(1 1 1)", "termination": "half a plane of N, with Ca3Au at 1.39 Å beneath it as cut"}, "method": {"name": "r²SCAN on a slab", "program": "dft"}, "notes": ["The cut leaves half of one plane on each side, and a face that ends in a whole plane can have very different values.", "The cut breaks 15.0 Ca–Au (3.40 Å) and 7.5 Ca–N (2.40 Å) bonds per nm², for the two new faces together.", "The slab is bare and stoichiometric. A learned potential (PET-OMat) chose its cut and starting positions, from which r²SCAN relaxed it, with its middle held.", "The values leave out spin–orbit coupling."], "caution": "Some of these results are doubtful; see the notes after them.", "structure": {"cell": {"a": 4.804}, "sites": [["Ca", "3c", 0, 0.5, 0.5], ["Au", "1a", 0, 0, 0], ["N", "1b", 0.5, 0.5, 0.5]], "relaxed_in": "r²SCAN", "starting_structure": "a measured one from the Crystallography Open Database", "slab": {"atoms": 60, "thickness_A": 16.6, "surface_cell": {"a": 6.79, "b": 11.77, "gamma": 90.0}}}, "values": {"surface_energy_J_per_m2": null, "work_function_eV": null}, "ground_state": {"method": "r²SCAN", "program": "dft", "energy_above_hull_meV_per_atom": 34, "magnetic_order": "none"}, "notes_on_the_results": {"notes": ["More than 3.5 Å below the face, neighbouring atoms move 0.5 Å against each other as the slab relaxes, so it may no longer be a piece of this crystal. So its figures are unreliable, and none is given as a value.", "The remaining notes are on the crystal's structure and ground state.", "Spin–orbit coupling takes the ground state's density of states at the Fermi level from 0.49 to 0.38 per eV per atom."], "on_the_method": {"known_error": "None applies, since it gives no value."}}, "run_times": {"this_property": ["The learned potential PET-OMat, first guess at the structure, which DFT may not use (5 atoms): 11 s on 4 vCPUs (AMD EPYC).", "The learned potential PET-OMat, screening and relaxations of candidate slabs, 3 runs (at most 112 atoms): from 36 s (1 face) to 5.0 min (7 faces) on 16 vCPUs, summing to 7.2 min.", "r²SCAN relaxation in a fixed cell, 4 runs (cell with vacuum): from 15 s (15 atoms, 64 k-points, 4 steps) to 3.9 min (30 atoms, 36 k-points, 10 steps) on 16 vCPUs (AMD EPYC), summing to 8.9 min.", "r²SCAN single point, 4 runs: from 18 s (5 atoms, 1,536 k-points) to 39 s (5 atoms, 1,920 k-points) on 4 vCPUs (AMD EPYC), summing to 1.9 min.", "r²SCAN single point, 4 runs: from 22 s (10 atoms, 960 k-points) to 1.8 min (30 atoms, 64 k-points, cell with vacuum) on 16 vCPUs (AMD EPYC), summing to 5.1 min.", "Together these used 5.8 vCPU-hours.", "These runs were for 4 cuts of its faces together."]}}